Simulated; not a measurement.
{"formula": "V2SiC", "space_group": "P6_3/mmc", "property": "relaxed structure and formation energy", "method": {"name": "r²SCAN", "program": "dft", "known_error": "On alloys and other crystals with few anions or none in our tests, it missed measured formation enthalpies by 0.05 eV per atom and volumes by 1.5% on average. Its competing phases and elements may have used one too. Put on one zero, their energies agreed within 0.13 meV per atom in nine of ten, but about one magnetic run in fifty ended in another state."}, "notes": ["A learned potential took the relaxation's first steps, and DFT finished it. No distortion of lower symmetry was looked for, except any that an order of spins or orbitals brings, so the crystal may be unstable against one.", "The hull is built from a list of measured and predicted phases of these elements, in the same method. Most of those were relaxed by a learned potential and then loosely by DFT, which in a few left the potential's cell as it was.", "In our tests the cohesive energies of 22 transition metals missed by 0.4 eV per atom on average, and a compound carries its elements' errors in proportion.", "The states at the Fermi level are averaged over about 0.1 eV.", "The formation energy is relative to bcc V, diamond Si and graphite.", "Our list of phases has no other structure of this formula, so none was compared."], "structure": {"cell": {"a": 2.947, "c": 11.884}, "sites": [["V", "4f", "1/3", "2/3", 0.5935], ["Si", "2c", "1/3", "2/3", 0.25], ["C", "2a", 0, 0, 0]], "relaxed_in": "r²SCAN", "before_relaxation": {"source": "a calculated one from the Alexandria database", "space_group": "P6_3/mmc", "cell": {"a": 2.953, "c": 12.047}, "sites": [["V", "4f", "1/3", "2/3", 0.5927], ["Si", "2c", "1/3", "2/3", 0.25], ["C", "2a", 0, 0, 0]]}}, "values": {"formation_energy_eV_per_atom": -0.586, "energy_above_hull_meV_per_atom": 41, "cohesive_energy_eV_per_atom": 5.99, "band_gap_eV": 0.0, "states_at_fermi_level_per_eV_per_atom": 0.48, "unenhanced_sommerfeld_coefficient_mJ_per_K2_per_mol_of_atoms": 1.14, "density_g_per_cm3": 5.27, "volume_Å3_per_atom": 11.17, "magnetic_order": "none", "dimensions_of_bonding": 3, "is_polar": false, "nearest_neighbours_Å": {"V–C": 2.03, "V–Si": 2.52}, "neighbours": {"V": "3 C at 2.03 Å, 3 Si at 2.52 Å and 9 V (3 at 2.80 and 6 at 2.95 Å)", "Si": "6 V at 2.52 Å and 6 Si at 2.95 Å", "C": "6 V at 2.03 Å [CV₆ octahedron]"}, "lowest_mixture_of_other_formulas": [{"formula": "V10Si6C", "space_group": "P-31m", "share_of_atoms": 0.531, "formation_energy_eV_per_atom": -0.683, "structure_is_by_analogy": true}, {"formula": "V6C5", "space_group": "P3_112", "share_of_atoms": 0.344, "formation_energy_eV_per_atom": -0.662, "structure_is_from": "the Materials Project"}, {"formula": "SiC", "space_group": "P6_3mc", "share_of_atoms": 0.125, "formation_energy_eV_per_atom": -0.3, "structure_is_from": "the Materials Project"}], "energy_above_that_mixture_meV_per_atom": 41}, "notes_on_the_results": {"notes": ["The relaxed crystal is itself among the listed phases, one built by analogy with a form of V₂GeC.", "No lower state came from starting with parallel or opposed spins."]}, "run_times": {"relaxation_and_ground_state": ["The learned potential PET-OMat, first guess at the structure, which DFT may not use (8 atoms): 10 s on 4 vCPUs (AMD EPYC).", "r²SCAN single point, 9 runs (8 atoms): from 4 s (432 k-points, light settings) to 18 s (128 k-points, spin-polarised) on 4 vCPUs, summing to 84 s.", "r²SCAN single point, 2 runs (16 atoms, 216 k-points, spin-polarised, light settings): 4 to 5 s each on 16 vCPUs (AMD EPYC).", "r²SCAN relaxation (8 atoms, 507 k-points, 5 steps): 15 s on 4 vCPUs (Intel Xeon Platinum 8375C).", "r²SCAN single point with band energies (8 atoms, 676 k-points, bands at 216 k-points): 13 s on 4 vCPUs (Intel Xeon 6975P-C).", "Together these used 11 vCPU-minutes."]}}